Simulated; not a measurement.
{"formula": "NaAgZnF4", "space_group": "Imma", "property": "point defect", "of": {"defect": "Ni on Zn's site"}, "method": {"name": "r²SCAN supercell at one k-point, searched from several starting structures in PBEsol, corrected for its size, and set against HSE06's band edges", "program": "VASP 6.6.1, with our DFT code for the band edges and the permittivity, and pydefect 0.10.1 for the correction", "known_error": "Twenty-nine levels of Ti to Cu, nearly all in tetrahedral semiconductors, were 0.2 eV from measured ones on average, but both in gaps of over 3.5 eV were 0.8 too high; formation energies were 0.5 eV off for Schottky and Frenkel pairs, nearly all in halides, and a like calculation of neutral oxygen vacancies was 0.8 eV off."}, "notes": ["Charges from +2 to −2 were calculated, in a supercell of 84 atoms whose images lie 11.3 Å apart. There, at one mean-value k-point, away from Γ, VASP relaxed 28 defect structures with PBEsol, and then, with r²SCAN, the best at each charge that the defect held. A relaxation stops, often at its first step in the second functional, once it is predicted to gain under 4 meV more in the first or 8 meV in the second, and that gain is counted. One that runs out of steps may have up to 50 meV left. The size correction (after Kumagai and Oba) uses a static permittivity of 5.4 to 6.9 by axis.", "An electron that might trap itself beside it wasn't sought. Only the nearest neighbours are listed, so longer bonds may be left out.", "The remaining notes are on the crystal's structure and ground state.", "r²SCAN puts Cu's and Ag's filled d levels too high, so such a compound's gap is typically 1 to 2 eV too narrow, and can close."], "caution": "Some of these results are doubtful; see the notes after them.", "values": {"stable_charges": null, "transition_levels": null, "formation_energy_with_fermi_level_at_valence_band_top_eV": null, "formation_energy_with_fermi_level_in_mid_gap_eV": null}, "structure": {"cell": {"a": 6.292, "b": 6.698, "c": 9.392}, "sites": [["Na", "4a", 0, 0, 0], ["Ag", "4e", 0, 0.25, 0.6296], ["Zn", "4c", 0.25, 0.25, 0.25], ["F", "8h", 0, 0.0468, 0.244], ["F", "8i", 0.2338, 0.25, 0.0404]], "relaxed_in": "r²SCAN", "starting_structure": "a calculated one from the Alexandria database"}, "ground_state": {"method": "r²SCAN", "program": "our DFT code", "energy_above_hull_meV_per_atom": 48, "magnetic_order": "none"}, "notes_on_the_results": {"notes": ["The band edges are HSE06's, by our DFT code, 3.8 eV apart. Aligned by the mean electrostatic potential, HSE06's valence-band top lies 1.05 eV below r²SCAN's, and its conduction-band bottom 0.55 eV above r²SCAN's, whose gap is 2.18 eV with the supercell's settings. Unless it is said below, a deep level stays put while those edges move, so its depth changes by that edge's shift.", "The defect's levels aren't settled, since at a charge of +2 and −2 a run didn't finish or didn't settle.", "The study goes on without counting those runs of the defect, so none of the numbers below is settled. As the Fermi level rises through the gap, the defect's charge goes from +1 to 0. (+1/0) lies 0.75 eV above the valence-band top and 3.02 eV below the conduction-band bottom.", "At a charge of 0, with two unpaired electrons and 89% of the atoms' spin on one Ni, it has 6 F at 1.97 to 2.03 Å, where Zn had 6 F at 1.97 to 2.08 Å. At a charge of +1, with one unpaired electron and 67% of the atoms' spin on one Ni, it has 6 F at 1.89 to 1.99 Å, where Zn had 6 F at 1.97 to 2.08 Å.", "Formation energy, not settled: 0.03 eV with the Fermi level in mid-gap (−0.73 eV at the valence-band top and 0.03 eV at the conduction-band bottom), under the conditions of growth that favour the defect most, with chemical potentials, counted from the elements at 0 K, of −3.48 eV for Ni and −4.45 eV for Zn, in equilibrium with solid NaZnF₃ from the Materials Project and solid NaNiF₃ from the Materials Project. Where the energy is below zero, the defect would form until it had moved the Fermi level. These energies put the crystal 48 meV per atom above its competing phases of other formulas, so it is taken as level with them, which narrows the chemical potentials' range or fixes them.", "At a charge of +1 the defect can capture an electron from the conduction-band bottom, which frees 3.02 eV. Its luminescence isn't settled, since its levels aren't, so these numbers are only for information. The atoms then move, by 1.6 amu^½ Å in mass-weighted distance, and give 0.62 eV to phonons, so the emission peaks at 2.40 eV. Of that relaxation, 0.39 eV is the correction for the cell's size, mostly for the ions' polarisation beyond it. The motion and its forces are only those within the cell. By the forces that set off that motion, the phonons' mean energy is 50 meV, and so the Huang–Rhys factor is 12. That makes the band 0.41 eV wide at half its height in the cold, and 0.48 eV at 300 K. The two states' parabolas cross 2.3 eV up, which is the classical barrier to capture without light. Any error in HSE06's gap passes into these energies.", "At a charge of +2 and −2 at least one starting structure didn't settle, or rearranged the whole cell, and is left out. Where Ni has a partly filled d or f shell, its levels are less sure, since r²SCAN misplaces such a shell. At a charge of +2 a state with two unpaired electrons lay lowest in PBEsol, but had some of its charge in a band. So the one that was kept, with no unpaired electrons, may be an excited state, and that charge more stable than it seems. (+1/0) lies inside r²SCAN's own valence band, and is in the gap only if it really stays put while that edge moves to HSE06's."]}, "run_times": {"this_property": ["Our DFT code, r²SCAN single point (14 atoms, 48 k-points): 10 s on 4 vCPUs (Intel Xeon).", "Our DFT code, HSE06 single point with band energies (14 atoms, 48 k-points, bands at 1 k-point): 52 s on 16 vCPUs (Intel Xeon).", "Our DFT code, r²SCAN single point with band energies (14 atoms, 5×5×5 k-mesh, bands at 4 k-points): 16 s on 4 vCPUs (Intel Xeon).", "Our DFT code, r²SCAN DFPT Γ-point phonons, permittivity and Born charges with their ground state (14 atoms, 72 k-points, further k-points of its own for the field's response): 79 s on 16 vCPUs (Intel Xeon).", "pydefect, finite-size charge corrections, 26 runs: 1 to 3 s each on 4 vCPUs (AMD EPYC), summing to 49 s.", "Its runs, timed or not, include those on the perfect crystal, and any on an element, but not those behind its hull of competing phases."]}}